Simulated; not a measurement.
{"material": "amorphous SiO₂/largely crystalline HfO₂ with an oxide layer of 50% Al and 50% Ge", "family": "dipole layers between amorphous silica and largely crystalline hafnia", "design": {"dopant": "Ge", "codopant": "Al", "share": 50}, "added_cations_1e14_per_cm2": {"Al": 3.63, "Ge": 3.63}, "method": "Learned potentials made this structure. NEP89 quenched the two films, and PET-MAD relaxed them, and then, with every mass set to 25 u, melted the middle of the stack at 5000 K, held it at 3200 K for 4.5 ps, cooled it to 1400 K in 9 ps and then to 100 K, and relaxed it. r²SCAN at 500 eV (PAW, Γ point, dipole correction) then relaxed it for up to 12 steps, towards 0.12 eV/Å. Atoms tagged 0 stayed where the potentials put them, and those tagged 2 moved as one body. The undoped stacks' and crystalline oxides' values were calculated beforehand in the DFT code, with the same PAW files. A threshold shift is the vacuum step of a blank, which is the same stack with a layer of HfO₂, less this stack's.", "check_against_measurements": "This method missed its check: for six elements, differences between mean shifts were 0.32 V off, where 0.25 was allowed and predicting no change gives 0.44. That supports a large change's direction, and not its size. The other quantities are unchecked. Measured with Al alone, in other stacks: +40 mV for each 10¹⁴/cm² (Suarez-Segovia et al., IEEE Electron Device Letters), and +0.12 V for 0.56 nm of its oxide (Zheng et al., IEEE Transactions on Electron Devices, 2022). No measured shift was compared for Ge.", "limits": "There is no silicon channel, gate metal or fixed charge, and the layer was put at the interface by hand. The potentials have no explicit long-range electrostatics. PET-MAD's energies favour large dipoles more than r²SCAN's do, so it probably exaggerates differences between layers. The slab's free faces can set its gap. The melt's height is fixed by an assumed volume for each oxide, which the added thickness mostly repeats.", "note": "This is one small glass. Its step scatters from glass to glass by 0.6 to 1.2 V, depending on the layer, so only the mean of many is a prediction. A state's shares are as the DFT code divides it among the atoms, and another division would give other shares.", "zero_of_the_shifts": "The blank only adds HfO₂ to HfO₂, which should shift nothing, yet its vacuum step lies 0.26 ± 0.05 V from that of the stack with no layer, for an unknown cause. So the zero of these shifts is unsure by about that much, and those from the blank were mostly more negative than the measured ones.", "threshold_shift_of_all_cells_V": {"mean": 0.237, "standard_error": 0.084, "cells": 124, "mean_from_the_stack_with_no_layer": 0.502}, "r2SCAN": {"vacuum_step_hafnia_less_silica_eV": -1.585, "slab_gap_eV": 4.509, "highest_filled_state_shares": {"O": 0.96, "Si": 0.0, "Hf": 0.04, "Al": 0.0, "Ge": 0.0}, "lowest_empty_state_shares": {"O": 0.44, "Si": 0.01, "Hf": 0.47, "Al": 0.02, "Ge": 0.06}, "threshold_shift_V": 0.22, "largest_force_left_eV_per_angstrom": 0.104, "dopants": {"Al": {"effective_coordination_number": 4.06, "oxygen_bond_angstrom": 1.808, "share_of_its_oxygens_on_Si": 0.2, "share_of_its_oxygens_on_Hf": 0.6}, "Ge": {"effective_coordination_number": 4.1, "oxygen_bond_angstrom": 1.765, "share_of_its_oxygens_on_Si": 0.33, "share_of_its_oxygens_on_Hf": 0.33}}, "Si_O_Si_bridges": 41, "oxygens_on_one_Si": 14, "O_O_bonds": 0}, "structure_from_the_learned_potentials": {"cell_angstrom": [10.5, 10.5, 29.0], "elements": "O O O O O Si Si O Si Si Si Si O O O O O O Si O O O Si O Si Si O Si Si O O O O O O Si O O O O Si O O O O Si Si Si O O O Si Si Si O O O O O O O Si O O O Si O O Si Si O O Hf O O O Hf Hf O O O O Hf O O Hf O O Hf O Hf O O O Hf O O O O O Hf Hf O O O O O O O Hf O O O O O O O Hf Hf Hf Hf O O O O O Hf O O Hf Hf O O Hf Hf O O Hf Hf O Hf Hf O O O O Al Al O Al Ge O Ge O O O Al Ge Ge O O O O O O O", "tags": "0001110111010010110000111011001110100011000101001010110000100111100011111221121121211121112222111222211222222112111211222111222222121121121112211111111111111111111111", "positions_angstrom": [[0.65, 7.372, 8.714], [7.923, 1.244, 8.943], [8.606, 9.774, 5.93], [3.106, 5.27, 12.691], [3.108, 0.072, 10.63], [7.99, 6.697, 10.069], [7.054, 9.508, 6.372], [6.886, 6.945, 11.204], [8.13, 2.818, 9.282], [4.51, 5.856, 12.132], [3.577, 5.791, 7.305], [2.881, 0.507, 13.692], [9.646, 9.429, 8.237], [1.666, 3.479, 5.378], [8.951, 7.981, 10.225], [0.365, 2.667, 7.476], [0.707, 4.486, 11.66], [2.878, 8.375, 9.313], [6.63, 6.561, 7.108], [2.725, 1.775, 6.999], [2.504, 6.864, 6.706], [7.392, 6.573, 8.552], [2.052, 2.616, 15.337], [8.845, 1.165, 13.645], [5.844, 3.188, 11.355], [6.426, 0.661, 8.68], [5.648, 0.373, 10.102], [9.685, 4.232, 11.209], [10.016, 9.482, 6.669], [9.395, 3.806, 5.605], [9.458, 2.971, 10.204], [8.955, 5.448, 10.435], [4.204, 0.385, 12.694], [0.58, 0.2, 6.486], [7.191, 9.057, 13.179], [1.262, 1.297, 7.489], [8.175, 3.65, 7.918], [7.003, 2.709, 5.679], [6.802, 3.373, 10.064], [4.252, 6.542, 10.682], [0.353, 3.848, 6.329], [1.536, 0.612, 8.918], [5.041, 6.431, 7.396], [4.462, 2.419, 11.021], [3.737, 4.37, 6.559], [8.961, 8.762, 16.347], [5.783, 1.675, 5.988], [3.136, 2.977, 5.994], [6.645, 2.204, 12.396], [4.432, 2.27, 5.261], [1.322, 0.015, 13.496], [7.929, 3.869, 6.332], [2.86, 6.786, 9.873], [2.083, 9.784, 9.748], [6.676, 9.743, 7.945], [6.801, 7.912, 6.203], [5.627, 1.62, 7.622], [6.175, 0.134, 5.546], [5.159, 6.912, 13.198], [0.434, 5.36, 6.946], [0.163, 8.031, 6.253], [10.212, 8.512, 9.436], [0.696, 9.298, 10.435], [5.544, 4.606, 12.026], [10.166, 7.681, 16.254], [0.928, 6.899, 7.159], [2.892, 5.455, 8.736], [7.207, 5.324, 6.221], [4.423, 0.793, 11.122], [1.576, 5.707, 12.33], [1.716, 6.705, 11.038], [7.411, 8.281, 16.555], [10.3, 2.539, 18.482], [1.597, 0.143, 21.726], [10.341, 8.248, 23.736], [6.816, 6.492, 20.089], [4.797, 0.603, 16.221], [3.344, 1.559, 22.21], [3.461, 10.313, 15.04], [10.261, 1.3, 20.091], [6.846, 0.189, 23.681], [6.438, 0.557, 15.21], [10.342, 6.808, 22.213], [0.628, 1.787, 15.564], [8.52, 3.671, 18.164], [8.486, 5.098, 19.621], [5.093, 7.922, 21.923], [3.513, 9.301, 19.835], [1.692, 10.318, 19.643], [7.419, 3.493, 14.795], [5.094, 9.396, 23.311], [8.604, 5.394, 21.727], [3.343, 0.19, 23.682], [8.59, 7.92, 21.925], [0.732, 5.878, 15.636], [1.58, 1.264, 18.307], [6.898, 1.202, 20.096], [6.84, 8.248, 23.739], [5.093, 2.674, 21.919], [6.845, 5.438, 23.682], [5.094, 4.145, 23.31], [1.551, 5.145, 19.567], [9.292, 9.38, 17.815], [10.346, 5.439, 23.686], [3.344, 5.44, 23.684], [3.344, 8.25, 23.737], [8.604, 0.142, 21.727], [1.596, 5.392, 21.727], [10.346, 0.188, 23.684], [10.481, 7.765, 18.471], [6.621, 3.938, 19.636], [8.594, 2.671, 21.924], [3.477, 6.83, 16.448], [5.428, 1.682, 18.067], [1.186, 6.236, 17.82], [1.593, 7.921, 21.926], [10.42, 9.242, 19.963], [3.419, 7.954, 18.114], [3.342, 6.81, 22.212], [6.841, 6.809, 22.213], [1.594, 9.395, 23.312], [1.52, 3.691, 18.117], [3.51, 1.33, 19.992], [10.297, 4.008, 19.894], [5.098, 0.146, 21.726], [10.345, 2.998, 23.734], [8.594, 9.394, 23.312], [6.842, 3.0, 23.735], [1.596, 2.671, 21.922], [1.596, 4.144, 23.311], [8.689, 10.404, 19.586], [3.346, 2.999, 23.736], [4.641, 9.657, 17.624], [5.047, 5.246, 19.609], [6.843, 1.561, 22.211], [10.42, 6.512, 20.094], [8.517, 1.305, 18.171], [8.597, 4.144, 23.311], [5.126, 0.049, 19.533], [6.904, 9.187, 19.259], [3.268, 2.706, 18.418], [10.345, 1.558, 22.21], [5.095, 5.395, 21.725], [3.278, 6.6, 19.754], [5.428, 6.898, 18.099], [8.547, 6.726, 18.33], [7.119, 2.442, 18.68], [4.857, 5.786, 16.657], [1.767, 4.192, 15.433], [10.461, 0.589, 14.447], [7.03, 7.678, 18.296], [9.448, 5.111, 15.708], [7.992, 2.704, 13.377], [3.334, 4.047, 19.974], [9.176, 9.851, 15.14], [7.958, 6.397, 13.795], [7.646, 10.335, 14.221], [7.814, 5.204, 15.086], [6.828, 7.4, 12.906], [0.919, 6.293, 13.685], [4.48, 4.448, 17.765], [1.666, 8.895, 18.089], [2.702, 2.133, 13.924], [3.316, 2.196, 16.381], [6.406, 5.614, 15.977], [8.945, 3.911, 12.612]]}, "structure_after_r2SCAN": {"cell_angstrom": [10.5, 10.5, 29.0], "elements": "O O O O O Si Si O Si Si Si Si O O O O O O Si O O O Si O Si Si O Si Si O O O O O O Si O O O O Si O O O O Si Si Si O O O Si Si Si O O O O O O O Si O O O Si O O Si Si O O Hf O O O Hf Hf O O O O Hf O O Hf O O Hf O Hf O O O Hf O O O O O Hf Hf O O O O O O O Hf O O O O O O O Hf Hf Hf Hf O O O O O Hf O O Hf Hf O O Hf Hf O O Hf Hf O Hf Hf O O O O Al Al O Al Ge O Ge O O O Al Ge Ge O O O O O O O", "tags": "0001110111010010110000111011001110100011000101001010110000100111100011111221121121211121112222111222211222222112111211222111222222121121121112211111111111111111111111", "positions_angstrom": [[0.65, 7.372, 8.714], [7.923, 1.244, 8.943], [8.606, 9.774, 5.93], [3.22, 5.213, 12.618], [3.082, 0.14, 10.672], [8.043, 6.662, 10.047], [7.054, 9.508, 6.372], [6.953, 6.869, 11.2], [8.169, 2.808, 9.274], [4.632, 5.819, 12.102], [3.577, 5.791, 7.305], [3.1, 0.366, 13.712], [9.646, 9.429, 8.237], [1.666, 3.479, 5.378], [8.981, 7.96, 10.227], [0.365, 2.667, 7.476], [0.816, 4.479, 11.571], [2.918, 8.399, 9.337], [6.63, 6.561, 7.108], [2.725, 1.775, 6.999], [2.504, 6.864, 6.706], [7.392, 6.573, 8.552], [2.335, 2.529, 15.308], [9.087, 1.074, 13.603], [5.953, 3.129, 11.414], [6.426, 0.661, 8.68], [5.654, 0.329, 10.08], [9.789, 4.205, 11.144], [10.016, 9.482, 6.669], [9.395, 3.806, 5.605], [9.535, 2.948, 10.14], [9.024, 5.416, 10.392], [4.378, 0.199, 12.671], [0.58, 0.2, 6.486], [7.409, 8.921, 13.211], [1.262, 1.297, 7.489], [8.175, 3.65, 7.918], [7.003, 2.709, 5.679], [6.865, 3.344, 10.097], [4.338, 6.516, 10.655], [0.353, 3.848, 6.329], [1.536, 0.612, 8.918], [5.041, 6.431, 7.396], [4.561, 2.364, 11.124], [3.737, 4.37, 6.559], [9.277, 8.676, 16.325], [5.783, 1.675, 5.988], [3.136, 2.977, 5.994], [6.8, 2.148, 12.423], [4.432, 2.27, 5.261], [1.546, -0.125, 13.537], [7.929, 3.869, 6.332], [2.932, 6.797, 9.872], [2.102, 9.807, 9.767], [6.676, 9.743, 7.945], [6.801, 7.912, 6.203], [5.627, 1.62, 7.622], [6.175, 0.134, 5.546], [5.288, 6.852, 13.194], [0.434, 5.36, 6.946], [0.163, 8.031, 6.253], [10.227, 8.519, 9.434], [0.714, 9.301, 10.437], [5.66, 4.562, 12.053], [10.493, 7.614, 16.209], [0.928, 6.899, 7.159], [2.892, 5.455, 8.736], [7.207, 5.324, 6.221], [4.474, 0.741, 11.135], [1.694, 5.669, 12.28], [1.807, 6.729, 11.045], [7.738, 8.196, 16.557], [10.678, 2.453, 18.406], [1.984, 0.049, 21.667], [10.728, 8.154, 23.677], [7.188, 6.412, 20.027], [5.105, 0.528, 16.179], [3.731, 1.465, 22.15], [3.725, 10.219, 15.06], [10.646, 1.21, 20.021], [7.233, 0.096, 23.622], [6.726, 0.486, 15.157], [10.729, 6.714, 22.154], [0.905, 1.706, 15.572], [8.889, 3.592, 18.105], [8.87, 5.0, 19.56], [5.48, 7.828, 21.863], [3.9, 9.212, 19.796], [2.068, 10.229, 19.588], [7.716, 3.379, 14.803], [5.481, 9.302, 23.252], [8.992, 5.3, 21.668], [3.73, 0.096, 23.623], [8.977, 7.826, 21.866], [1.013, 5.796, 15.599], [1.967, 1.172, 18.252], [7.276, 1.13, 20.03], [7.227, 8.154, 23.68], [5.48, 2.58, 21.86], [7.232, 5.345, 23.622], [5.481, 4.051, 23.251], [1.926, 5.059, 19.505], [9.648, 9.302, 17.778], [10.733, 5.345, 23.627], [3.731, 5.346, 23.625], [3.731, 8.156, 23.678], [8.992, 0.048, 21.668], [1.983, 5.298, 21.668], [10.733, 0.094, 23.625], [10.85, 7.689, 18.428], [6.992, 3.853, 19.572], [8.981, 2.577, 21.865], [3.827, 6.756, 16.415], [5.782, 1.608, 18.003], [1.511, 6.139, 17.755], [1.98, 7.827, 21.867], [10.79, 9.154, 19.922], [3.793, 7.887, 18.067], [3.729, 6.716, 22.152], [7.228, 6.716, 22.154], [1.981, 9.301, 23.253], [1.902, 3.608, 18.063], [3.885, 1.239, 19.939], [10.672, 3.92, 19.821], [5.485, 0.053, 21.667], [10.732, 2.904, 23.674], [8.981, 9.3, 23.252], [7.229, 2.906, 23.676], [1.983, 2.577, 21.863], [1.983, 4.05, 23.252], [9.064, 10.328, 19.53], [3.733, 2.905, 23.677], [5.001, 9.584, 17.576], [5.417, 5.158, 19.556], [7.23, 1.467, 22.152], [10.812, 6.427, 20.043], [8.888, 1.224, 18.108], [8.984, 4.051, 23.252], [5.5, -0.03, 19.48], [7.272, 9.103, 19.234], [3.642, 2.626, 18.369], [10.732, 1.464, 22.151], [5.482, 5.301, 21.666], [3.64, 6.511, 19.7], [5.78, 6.811, 18.071], [8.921, 6.648, 18.303], [7.493, 2.362, 18.606], [5.198, 5.712, 16.622], [2.037, 4.103, 15.37], [10.699, 0.52, 14.449], [7.386, 7.579, 18.29], [9.733, 5.039, 15.664], [8.199, 2.599, 13.349], [3.713, 3.954, 19.926], [9.446, 9.775, 15.122], [8.144, 6.249, 13.706], [7.92, 10.221, 14.19], [8.108, 5.097, 15.036], [6.978, 7.287, 12.908], [1.081, 6.235, 13.658], [4.835, 4.367, 17.715], [2.037, 8.807, 18.053], [2.934, 2.001, 13.89], [3.634, 2.14, 16.316], [6.754, 5.546, 15.977], [9.106, 3.826, 12.563]]}, "run_times": ["melt and quench of 2 cells with the learned potential PET-MAD, 64 runs (166 atoms): 2,075 to 5,449 s each on 4 vCPUs (AMD EPYC, Intel Xeon).", "r²SCAN relaxation, 128 runs (166 atoms): 101 to 726 s each on 16 vCPUs (AMD EPYC, Intel Xeon).", "HSE06 single point, 4 runs (166 atoms): 355 to 490 s each on 16 vCPUs (AMD EPYC)."]}